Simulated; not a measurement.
{"formula": "La2PdIn", "space_group": "P4/mmm", "property": "relaxed structure and formation energy", "method": {"name": "r²SCAN", "program": "dft", "known_error": "On alloys and other crystals with few anions or none in our tests, it missed measured formation enthalpies by 0.05 eV per atom and volumes by 1.5% on average. Its competing phases and elements may have used any of our builds. Put on one zero, their energies agreed within 0.13 meV per atom in nine of ten, but about one magnetic run in fifty ended in another state."}, "notes": ["A learned potential took the relaxation's first steps, and DFT finished it. No distortion of lower symmetry was looked for, except any that an order of spins or orbitals brings, so the crystal may be unstable against one.", "The hull is built from a list of measured and predicted phases of these elements, in the same method. Most of those were relaxed by a learned potential and then loosely by DFT, which in a few left the potential's cell as it was.", "In our tests the cohesive energies of 22 transition metals missed by 0.4 eV per atom on average, and a compound carries its elements' errors in proportion.", "The states at the Fermi level are averaged over about 0.1 eV.", "The formation energy is relative to double hcp La, fcc Pd (ferromagnetic in r²SCAN, unlike the real metal; the moments lower that metal by about 10 meV per Pd atom) and tetragonal In.", "Our list of phases has no other structure of this formula, so none was compared."], "structure": {"cell": {"a": 3.705, "c": 8.084}, "sites": [["La", "2g", 0, 0, 0.2212], ["Pd", "1c", 0.5, 0.5, 0], ["In", "1d", 0.5, 0.5, 0.5]], "relaxed_in": "r²SCAN", "before_relaxation": {"source": "a calculated one from the Alexandria database", "space_group": "P4/mmm", "cell": {"a": 3.716, "c": 8.061}, "sites": [["La", "2g", 0, 0, 0.222], ["Pd", "1c", 0.5, 0.5, 0], ["In", "1d", 0.5, 0.5, 0.5]]}}, "values": {"formation_energy_eV_per_atom": -0.692, "energy_above_hull_meV_per_atom": 68, "cohesive_energy_eV_per_atom": 4.28, "band_gap_eV": 0.0, "states_at_fermi_level_per_eV_per_atom": 0.76, "unenhanced_sommerfeld_coefficient_mJ_per_K2_per_mol_of_atoms": 1.79, "density_g_per_cm3": 7.47, "volume_Å3_per_atom": 27.75, "magnetic_order": "none", "dimensions_of_bonding": 3, "is_polar": false, "nearest_neighbours_Å": {"La–Pd": 3.17, "La–In": 3.46}, "neighbours": {"La": "4 Pd at 3.17 Å, 4 In at 3.46 Å and 5 La (1 at 3.58 and 4 at 3.71 Å)", "Pd": "8 La at 3.17 Å [cube]", "In": "8 La at 3.46 Å and 4 In at 3.71 Å"}, "shortest_distances_of_other_pairs_Å": {"Pd–Pd": 3.71}, "lowest_mixture_of_other_formulas": [{"formula": "La11Pd4In9", "space_group": "Cmmm", "share_of_atoms": 0.5, "formation_energy_eV_per_atom": -0.775, "structure_is_from": "OQMD"}, {"formula": "LaPd", "space_group": "Cmcm", "share_of_atoms": 0.333, "formation_energy_eV_per_atom": -0.844, "structure_is_from": "the Materials Project"}, {"formula": "La5In3", "space_group": "I4/mcm", "share_of_atoms": 0.167, "formation_energy_eV_per_atom": -0.547, "structure_is_by_analogy": true}], "energy_above_that_mixture_meV_per_atom": 68}, "notes_on_the_results": {"notes": ["No lower state came from starting with parallel or opposed spins."]}, "run_times": {"relaxation_and_ground_state": ["The learned potential PET-MAD, first guess at the structure, which DFT may not use (4 atoms): 13 s on 4 vCPUs (AMD EPYC).", "r²SCAN single point, 16 runs: from 6 s (4 atoms, 294 k-points, light settings) to 24 s (8 atoms, 196 k-points, spin-polarised, light settings) on 4 vCPUs (AMD EPYC), summing to 3.5 min.", "r²SCAN relaxation (4 atoms, 384 k-points, 5 steps): 14 s on 4 vCPUs (AMD EPYC).", "r²SCAN relaxation (4 atoms, 1,960 k-points, 6 steps): 11 s on 16 vCPUs (AMD EPYC).", "r²SCAN single point with band energies (4 atoms, 384 k-points, bands at 198 k-points): 13 s on 4 vCPUs (AMD EPYC).", "Together these used 20 vCPU-minutes."]}}